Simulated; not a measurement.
{"formula": "Ti4CrSi3", "space_group": "I4/mcm", "property": "relaxed structure and formation energy", "method": {"name": "r²SCAN", "program": "dft", "known_error": "On magnetic metals in our tests, it missed measured formation enthalpies by 0.08 eV per atom and volumes by 2% on average. Its competing phases and elements may have used any of our builds. Put on one zero, their energies agreed within 0.13 meV per atom in nine of ten, but about one magnetic run in fifty ended in another state."}, "notes": ["A learned potential took the relaxation's first steps, and DFT finished it. No distortion of lower symmetry was looked for, except any that an order of spins or orbitals brings, so the crystal may be unstable against one.", "The hull is built from a list of measured and predicted phases of these elements, in the same method. Most of those were relaxed by a learned potential and then loosely by DFT, which in a few left the potential's cell as it was.", "In our tests the cohesive energies of 22 transition metals missed by 0.4 eV per atom on average, and a compound carries its elements' errors in proportion.", "The states at the Fermi level are averaged over about 0.1 eV.", "A label such as Si1 counts that element's sites, in the structure's order.", "The formation energy is relative to ω-Ti (lower in r²SCAN than its usual form), antiferromagnetic bcc Cr and diamond Si.", "Our list of phases has no other structure of this formula, so none was compared.", "r²SCAN puts the magnetic metals Cr, Fe and Co too low in energy beside many of their compounds, so one that has been made can seem unstable, most of all where that element is among its competing phases. In our tests, the formation energies of CoSb, Co₂P, Zr₂Co, HfCo₂, FeGe, FeSi and Cr₃Si lay about 0.1 to 0.2 eV per atom above measured ones, but those of Pt's alloys with Cr or Fe (CrPt₃, FePt, FePt₃ and Fe₃Pt) lay about as far below.", "r²SCAN can give a metal moments that are too large, or that the real one lacks, and can choose the wrong order."], "structure": {"cell": {"a": 9.771, "c": 4.873}, "sites": [["Ti", "16k", 0.0811, 0.2197, 0], ["Cr", "4b", 0, 0.5, 0.25], ["Si", "4a", 0, 0, 0.25], ["Si", "8h", 0.1554, 0.6554, 0]], "relaxed_in": "r²SCAN", "before_relaxation": {"source": "a guess, made by putting other elements into another crystal's structure, and relaxing or resizing it with learned potentials", "space_group": "I4/mcm", "cell": {"a": 9.722, "c": 4.83}, "sites": [["Ti", "16k", 0.0824, 0.2203, 0], ["Cr", "4b", 0, 0.5, 0.25], ["Si", "4a", 0, 0, 0.25], ["Si", "8h", 0.1531, 0.6531, 0]]}}, "values": {"formation_energy_eV_per_atom": -0.719, "energy_above_hull_meV_per_atom": 0, "cohesive_energy_eV_per_atom": 5.25, "band_gap_eV": 0.0, "states_at_fermi_level_per_eV_per_atom": 0.52, "unenhanced_sommerfeld_coefficient_mJ_per_K2_per_mol_of_atoms": 1.23, "density_g_per_cm3": 4.68, "volume_Å3_per_atom": 14.54, "magnetic_order": "antiferromagnetic", "kind_of_order_is_decided_in_this_method": true, "net_moment_μB_per_formula_unit": 0.0, "dimensions_of_bonding": 3, "is_polar": false, "nearest_neighbours_Å": {"Cr–Cr": 2.44, "Si–Si": 2.44, "Cr–Si": 2.47, "Ti–Si": 2.59}, "neighbours": {"Ti": "6 Si at 2.59 to 2.82 Å, 7 Ti at 2.75 to 3.24 Å and 2 Cr at 3.10 Å", "Cr": "2 Cr at 2.44 Å, 4 Si at 2.47 Å and 8 Ti at 3.10 Å", "Si1": "2 Si at 2.44 Å and 8 Ti at 2.59 Å", "Si2": "2 Cr at 2.47 Å and 8 Ti (2 at 2.61, 2 at 2.65 and 4 at 2.82 Å)"}, "lowest_mixture_of_other_formulas": [{"formula": "Ti5Si4", "space_group": "P4_12_12", "share_of_atoms": 0.675, "formation_energy_eV_per_atom": -0.819, "structure_is_from": "the Materials Project"}, {"formula": "Ti5Si3", "space_group": "P6_3/mcm", "share_of_atoms": 0.2, "formation_energy_eV_per_atom": -0.802, "structure_is_from": "the Materials Project"}, {"formula": "Cr", "share_of_atoms": 0.125}], "energy_above_that_mixture_meV_per_atom": -5}, "notes_on_the_results": {"notes": ["The relaxed crystal is itself among the listed phases, one built by analogy with a form of Ti₄CrGe₃."]}, "run_times": {"relaxation_and_ground_state": ["The learned potential PET-OMat, first guess at the structure, which DFT may not use (16 atoms): 10 s on 4 vCPUs (AMD EPYC).", "r²SCAN single point, 7 runs (16 atoms): from 13 s (192 k-points, light settings) to 49 s (192 k-points, spin-polarised, light settings) on 4 vCPUs (AMD EPYC), summing to 3.0 min.", "r²SCAN single point, 12 runs: from 10 s (32 atoms, 96 k-points, light settings) to 66 s (32 atoms, 96 k-points, spin-polarised, light settings) on 16 vCPUs, summing to 7.1 min.", "r²SCAN relaxation, 6 runs: from 8 s (16 atoms, 160 k-points, 5 steps) to 52 s (32 atoms, 80 k-points, spin-polarised, 6 steps) on 16 vCPUs, summing to 3.1 min.", "r²SCAN single point (16 atoms, 160 k-points, spin-polarised, light settings): 84 s on 4 vCPUs (AMD EPYC).", "r²SCAN single point (16 atoms, 192 k-points, spin-polarised, light settings): 34 s on 16 vCPUs (AMD EPYC).", "r²SCAN single point with band energies (32 atoms, 180 k-points, bands at 118 k-points, spin-polarised): 1.9 min on 16 vCPUs (AMD EPYC).", "Together these used 3.7 vCPU-hours."]}}